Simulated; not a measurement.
{"formula": "BaSr2CaCl8", "space_group": "Pmmm", "property": "band gap", "method": {"name": "HSE06, without phonons or spin–orbit coupling, but for the values that name the coupling", "program": "dft"}, "notes": ["Coordinates of k are in the reciprocal axes of the conventional cell."], "values": {"band_gap_eV": 6.59, "gap_type": "direct", "valence_top_at": "zone-boundary point k = (0.5, 0, 0)", "conduction_bottom_at": "zone-boundary point k = (0.5, 0, 0)", "least_direct_gap_eV": 6.59, "band_gap_with_spin_orbit_eV": 6.59}, "structure": {"cell": {"a": 4.969, "b": 6.973, "c": 9.771}, "sites": [["Ba", "1a", 0, 0, 0], ["Sr", "2t", 0.5, 0.5, 0.2593], ["Ca", "1c", 0, 0, 0.5], ["Cl", "2o", 0.5, 0.2627, 0], ["Cl", "2p", 0.5, 0.237, 0.5], ["Cl", "4u", 0, 0.2515, 0.2655]], "relaxed_in": "r²SCAN+rVV10", "starting_structure": "a calculated one from the Alexandria database"}, "ground_state": {"method": "r²SCAN+rVV10", "program": "dft", "energy_above_hull_meV_per_atom": 32, "band_gap_eV": 5.63, "magnetic_order": "none"}, "notes_on_the_results": {"notes": ["Spin–orbit coupling doesn't change the gap in r²SCAN on this structure, and so is taken not to change HSE06's.", "The remaining notes are on the crystal's structure and ground state.", "The crystal's relaxation began in space group P2/m with 12 atoms in the primitive cell, and ended within 0.03 Å of the higher symmetry of space group Pmmm."], "on_the_method": {"known_error": "In our tests on 19 halides to which it gave over 6 eV, HSE06 was 2 eV narrower than the measured gap on average."}}, "run_times": {"this_property": ["HSE06 single point with band energies (12 atoms, 16 k-points, bands at 4 k-points): 13 s on 16 vCPUs (Intel Xeon).", "r²SCAN single point, 2 runs (12 atoms): 11 s (36 k-points) and 16 s (108 k-points) on 4 vCPUs (Intel Xeon).", "r²SCAN single point with band energies (12 atoms, 36 k-points, bands at 74 k-points): 10 s on 16 vCPUs (Intel Xeon).", "r²SCAN single point with band energies (12 atoms, 36 k-points, bands at 10 k-points): 13 s on 4 vCPUs (Intel Xeon).", "r²SCAN+SOC single point with band energies (12 atoms, 36 k-points, with a search for the band edges over many further k-points): 19 s on 16 vCPUs (Intel Xeon).", "Together these used 14 vCPU-minutes.", "Of these, the runs added for a study of the band edges with spin–orbit coupling (methods run: r²SCAN, r²SCAN+SOC) used 10 vCPU-minutes.", "A calculation may also rest on runs that weren't added for it."]}}